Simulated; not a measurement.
{"formula": "La7AsS5", "space_group": "Cmcm", "property": "electric field gradients and quadrupole couplings", "method": {"name": "r²SCAN+rVV10", "program": "dft", "known_error": "In our tests on 74 crystals, 83 quadrupole couplings of various elements lay typically 10% from the measured ones, and within 25% four times in five, though small ones can be far off."}, "notes": ["The gradients are for atoms at rest. Vzz is the tensor's principal value of largest size. A coupling is the size of eQVzz/h, for the isotope's tabulated quadrupole moment Q (Stone, IAEA, INDC(NDS)-0833, 2021). A site's number counts its element's sites in the structure's order."], "caution": "Some of these results are doubtful; see the notes after them.", "structure": {"cell": {"a": 4.153, "b": 13.723, "c": 24.184}, "sites": [["La", "4c", 0, 0.4694, 0.25], ["La", "8f", 0, 0.0928, 0.6138], ["La", "8f", 0, 0.1886, 0.1824], ["La", "8f", 0, 0.3626, 0.5363], ["As", "4c", 0, 0.8119, 0.25], ["S", "4a", 0, 0, 0], ["S", "8f", 0, 0.2726, 0.0731], ["S", "8f", 0, 0.4503, 0.6427]], "relaxed_in": "r²SCAN+rVV10", "starting_structure": "a calculated one from the Alexandria database"}, "values": {"sites": {"La1": {"Vzz_1e21_V_per_m2": -3.17, "asymmetry": 0.82, "isotope": "139La", "quadrupole_coupling_size_MHz": 15.8, "highest_NQR_line_MHz": 3.14}, "La2": {"Vzz_1e21_V_per_m2": 6.93, "asymmetry": 0.06, "isotope": "139La", "quadrupole_coupling_size_MHz": 34.5, "highest_NQR_line_MHz": 7.39}, "La3": {"Vzz_1e21_V_per_m2": 14.6, "asymmetry": 0.23, "isotope": "139La", "quadrupole_coupling_size_MHz": 73.0, "highest_NQR_line_MHz": 15.6}, "La4": {"Vzz_1e21_V_per_m2": -2.46, "asymmetry": 0.01, "isotope": "139La", "quadrupole_coupling_size_MHz": 12.2, "highest_NQR_line_MHz": 2.62}, "As": {"Vzz_1e21_V_per_m2": 6.25, "asymmetry": 0.7, "Vzz_axis": "along c", "isotope": "75As", "quadrupole_coupling_size_MHz": 47.0, "highest_NQR_line_MHz": 25.4}, "S1": {"Vzz_1e21_V_per_m2": 1.67, "asymmetry": 0.16, "isotope": "33S", "quadrupole_coupling_size_MHz": 2.8, "highest_NQR_line_MHz": 1.41}, "S2": {"Vzz_1e21_V_per_m2": 0.27, "asymmetry": 0.32, "isotope": "33S", "quadrupole_coupling_size_MHz": 0.451, "highest_NQR_line_MHz": 0.229}, "S3": {"Vzz_1e21_V_per_m2": -1.7, "asymmetry": 0.04, "isotope": "33S", "quadrupole_coupling_size_MHz": 2.86, "highest_NQR_line_MHz": 1.43}}}, "ground_state": {"method": "r²SCAN+rVV10", "program": "dft", "energy_above_hull_meV_per_atom": 49, "magnetic_order": "none"}, "notes_on_the_results": {"notes": ["By Löwdin's projections, As's p orbital along the axis of Vzz holds 1.29 electrons, and the two across it 1.29 each on average. These counts move charge from anions to cations, so they compare only between sites with like neighbours, and to about 0.03 electron. In our tests an imbalance of under 0.2 electron followed the gradient poorly.", "At La1, La2, La3, La4, S1, S2 and S3, a coarser mesh of k-points may change the gradient by up to a quarter, or by 0.04 × 10²¹ V/m² where it is small.", "Where the asymmetry is near 1, Vzz's sign and axis say little."]}, "run_times": {"this_property": ["r²SCAN+rVV10 single point with electric field gradients, 2 runs (26 atoms): 27 s (80 k-points) and 57 s (216 k-points) on 16 vCPUs (Intel Xeon).", "r²SCAN+rVV10 single point (26 atoms, 160 k-points): 43 s on 16 vCPUs (AMD EPYC).", "Together these used 34 vCPU-minutes."]}}